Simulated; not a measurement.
{"formula": "RbCoNp2S4", "space_group": "Cmcm", "property": "Bader charges", "method": {"name": "r²SCAN, with Bader's analysis of the density", "program": "our DFT code", "known_error": "In our tests on over 100 crystals, our DFT code's and VASP's mean charges of an element differed by 0.01 e in the median, and by about 0.3 e at most, in perchlorates, where our DFT code's match a calculation with all the electrons."}, "notes": ["Sites are numbered by element in the order of the structure's list, and are given only where an element's atoms differ by 0.05 e or more.", "A Bader charge is not an oxidation state: in a salt it's usually smaller, and in an alloy it also counts how the atoms share the space.", "Our own script averages the atoms' charges, and gives any maximum of the density on a bond between two like atoms of a non-metal or metalloid to those atoms.", "Electrons between the atoms, as in an electride, count as an atom's unless the density has a maximum there.", "The values leave out spin–orbit coupling.", "The remaining notes are on the crystal's structure and ground state.", "A partly filled 5f shell has several states in r²SCAN, and a calculation can end in one that is up to 0.1 eV per atom above the lowest, with another gap and another ranking of the magnetic orders. In our tests, r²SCAN's volumes for metals with moments on uranium, plutonium or americium ran from 6% too small to 15% too large.", "The ground state's moments on neptunium are the spins alone, without the orbital moments that spin–orbit coupling brings. The real moments on neptunium, and their order, may be quite different, and in many such metals they vanish.", "DFT can miss strong correlation in the 5f bands of neptunium, so the real states at the Fermi level may be quite different.", "Without a U, r²SCAN can turn an insulating sulfide or selenide with moments into a metal, as r²SCAN did GaV₄S₈ in our tests, though most such metals had no gap in HSE06 either.", "r²SCAN can give a metal moments that are too large, or that the real one lacks, and can choose the wrong order.", "r²SCAN puts the magnetic metals Cr, Fe and Co too low in energy beside many of their compounds, so this crystal's energy above the hull may be too high."], "caution": "The crystal's structure or ground state is in some doubt; see the notes after the results.", "values": {"mean_charges_e": {"Rb": 0.81, "Co": 0.6, "Np": 1.82, "S": -1.26}, "charges_of_unlike_sites_e": {"S1": -1.35, "S2": -1.19, "S3": -1.26}, "mean_basin_volumes_Å3": {"Rb": 26.0, "Co": 13.4, "Np": 21.1, "S": 28.6}}, "structure": {"cell": {"a": 4.034, "b": 14.078, "c": 13.796}, "sites": [["Rb", "4c", 0, 0.1054, 0.25], ["Co", "4c", 0, 0.8378, 0.25], ["Np", "8f", 0, 0.3655, 0.0574], ["S", "4a", 0, 0, 0], ["S", "4c", 0, 0.42, 0.25], ["S", "8f", 0, 0.2594, 0.6138]], "relaxed_in": "r²SCAN", "starting_structure": "a calculated one from the Alexandria database"}, "ground_state": {"method": "r²SCAN", "program": "our DFT code", "energy_above_hull_meV_per_atom": 31, "magnetic_order": "ferrimagnetic", "kind_of_order_is_decided_in_this_method": false}, "notes_on_the_results": {"notes": ["The remaining notes are on the crystal's structure and ground state.", "The magnetic order is undecided, since the runs disagree on how the lowest states rank.", "Against the structure on which the magnetic orders were first compared, the lowest one's relaxation strains the crystal by up to 1.5% and shifts atoms by up to 0.11 Å."]}, "run_times": {"this_property": ["Our DFT code, r²SCAN single point with Bader charges (16 atoms, 240 k-points, spin-polarised): 12 min on 16 vCPUs (Intel Xeon)."]}}